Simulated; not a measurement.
{"formula": "ScZnSi", "space_group": "Pnma", "property": "plasma frequency and Fermi velocity", "method": {"name": "r²SCAN", "program": "The DFT code and BoltzTraP2 26.3.1", "known_error": "In our tests on 28 metals, its plasma frequencies missed the measured ones by 13% in the median and were mostly too high, most of all in the magnets Fe and FeSn, at 1.7 and 2.6 times the measured."}, "notes": ["BoltzTraP2 interpolated the bands from 1176 irreducible k-points. The sums over the Fermi surface are at 300 K, without spin–orbit coupling. The plasma frequency is Drude's, unscreened. All electrons are taken to have one mean free path λ, which isn't calculated. Correlations that make electrons heavier are left out."], "values": {"plasma_frequency_eV": 3.14, "rms_fermi_velocity_1e5_m_per_s": 3.29, "resistivity_times_mean_free_path_1e-16_ohm_m2": 18.2, "lowest_plasma_frequency_eV": 2.9, "highest_plasma_frequency_eV": 3.28, "resistivity_times_mean_free_path_along_best_axis_1e-16_ohm_m2": 16.6, "resistivity_times_mean_free_path_along_worst_axis_1e-16_ohm_m2": 22.4}, "structure": {"cell": {"a": 6.545, "b": 3.971, "c": 7.614}, "sites": [["Sc", "4c", 0.0124, 0.25, 0.189], ["Zn", "4c", 0.1689, 0.25, 0.5781], ["Si", "4c", 0.2735, 0.25, 0.8978]], "relaxed_in": "r²SCAN", "starting_structure": "a calculated one from the Alexandria database"}, "ground_state": {"method": "r²SCAN", "program": "dft", "energy_above_hull_meV_per_atom": 12, "magnetic_order": "none"}, "notes_on_the_results": {"notes": ["The plasma frequency is 3.28 eV along b, 3.21 along a and 2.90 along c, with a root mean square of 3.14. On their own k-mesh, these sums have 0.57 states per eV and atom at the Fermi level.", "The resistivity times λ is 16.6 × 10⁻¹⁶ Ω m² along a, 16.8 along b and 22.4 along c, with a harmonic mean of 18.2."]}, "run_times": {"this_property": ["r²SCAN single point with band energies, 7 runs (12 atoms, 224 k-points): from 9 s (bands at 78 k-points) to 40 s (bands at 1,176 k-points) on 16 vCPUs (AMD EPYC), summing to 2.0 min.", "BoltzTraP2, band interpolation and Boltzmann transport, 4 runs (12 atoms): from 3 s (6 bands, 78 irreducible k-points) to 10 s (7 bands, 1,176 irreducible k-points) on 4 vCPUs (AMD EPYC), summing to 21 s.", "Together these used 34 vCPU-minutes."]}}